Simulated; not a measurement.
{"series": "the O vacancy in a stack of amorphous Al₂O₃ on monolayer MoS₂, by its depth at interface 2, monolayer MoS₂ over amorphous Al₂O₃", "what_changes": "its depth, and with it the local bonds and strain, and the potential of any built-in field, which in a glass is an accident of this small cell", "about": "These values are gathered from the members' own records, and the series may have further members that aren't given here. A pair of members is compared in the methods that have both. The methods disagree on it if two put it in opposite orders, each by more than any stated margin, and it's otherwise too close to tell if one is within that margin. Signs are counted likewise. A percentage is null where the mean size is within the margin. Agreement between methods doesn't show that they're right.", "quantities": [{"quantity": "the level +2/+1, in eV over the valence edge of monolayer MoS₂", "methods_and_checks": ["Plane-wave PAW DFT, with waves that fade out about a cutoff of 510 eV and end at 561, the one k-point (¼, ¼, ¼) and 0.01 eV of Gaussian smearing. The meta-GGA r²SCAN and the screened hybrid HSE06 each relaxed all the atoms, at a fixed lattice. In this stack r²SCAN has rVV10 and HSE06 has D3(BJ), and the others have no dispersion. In the model that corrects for periodic images, the sheet has its bulk crystal's permittivities over one layer's spacing, and a further 0.6 Å of vacuum, with smoothed edges, parts it from the insulator on each side. That width was fitted to the far atoms' potentials in 58 charged states of such stacks with glasses, and in five with h-BN. Each cell is a periodic stack of 200 to 350 atoms or so, and a charge's images are corrected for in a model of layered dielectrics. Each charge has the lowest form that a search found near that site with the charge kept at the defect. Where a level lies outside the stack's gap, one of its charges is only metastable, and may lie several eV over a form that gives its carrier to the bands. A layer's band edges are calculated apart, in the same functional on a k-mesh, and lined up by the potential at its inner atoms. They are the bulk material's, and lack a thin layer's confinement, though a monolayer's are those of the lone sheet. A crystal's have r²SCAN's shift from spin–orbit coupling, which nothing else has, and a glass's lie in the tails of its bands. Against 10 measured levels of dangling bonds at Si and SiC under SiO₂, HSE06 was 0.58 eV off on average (28% of the gap). That failed our check, as it did no better between like cases than predicting no change. On Si its +1/0 levels were on average 0.31 eV too low (28%), and its 0/−1 levels 0.13 eV too high (12%). On SiC those of a C adatom over a second-layer C, which may not be the measured centre, were 2.01 eV too high (62%). Against 46 measured levels of main-group defects in bulk crystals, placed in the middle of such stacks' channels, HSE06 gave a value for 43, and was 0.13 eV off on average (7% of the gap). That missed our marks, but beat predicting no change between like cases. Against 24 measured levels of transition metals placed likewise, HSE06 was 0.18 eV off on average (13% of the gap). That passed our check. Against 9 measured levels in insulators, which are less surely assigned, HSE06 gave a value for 7, and was 0.54 eV off on average (8% of the insulator's calculated gap), mostly too low. That missed our marks, but beat predicting no change between like cases. Against 36 measured valence offsets at insulators, HSE06 was 0.73 eV off on average (36% of their size), mostly too low. That missed our marks, but beat predicting no change between like cases. HSE06's isotropic hyperfine couplings were a median of 22% from 9 measured ones. That missed our marks, but beat predicting no change between like cases. On amorphous Al₂O₃ on monolayer MoS₂: The disorder of so small a cell leaves a built-in field of about 0.4 V/nm in the film, in HSE06, which shifts its levels with depth. No vacancy was annealed. An ionic glass can close up around an ionised one, so charge +2 may reach lower forms, which would raise its levels. In two bulk cells of amorphous IGZO, anneals gained 0.5 to 0.9 eV, though much of that may have been the glass's own ageing."], "members": [{"member": "6.3 Å into the amorphous Al₂O₃ from interface 2, monolayer MoS₂ over amorphous Al₂O₃ (at O175, which was bonded to three Al)", "note": "In HSE06 these two charges are never the lowest together. In HSE06 these atoms have left their sites in the clean stack, by up to 1.6 Å: in charge +2, +1 and 0, Al71. The energies and levels of such a charge include that rearrangement. In HSE06's charge +2, +1 and 0 the stack has rebonded well beyond the defect, and an atom over 5 Å away has moved by over 1 Å. Its energy and levels include that rearrangement. A cell of twice the area moves HSE06's energy of charge +2 by +0.22 eV, so the values aren't converged to better than that. In HSE06's charge 0 the atoms that have moved or rebonded reach nearly or right across the cell, so that form may need its own periodic images. In HSE06 the far atoms' potential fits the model of charge +1 poorly, so its correction is less sure.", "HSE06": 4.67, "HISS": 4.95, "TASK": 4.16, "r²SCAN": 4.24}, {"member": "5.3 Å into the amorphous Al₂O₃ from interface 2, monolayer MoS₂ over amorphous Al₂O₃ (at O176, which was bonded to three Al)", "note": "In HSE06 these two charges are never the lowest together. In r²SCAN charge +2 lies 0.20 eV lower, by its relaxation alone, once the defect has moved to a site nearby, which isn't counted here. A cell of twice the area moves HSE06's energy of charge +2 by -0.29 eV, so the values aren't converged to better than that. In a cell of twice the area, charge +2 relaxed to other bonds, which is part of its change there.", "HSE06": 3.42, "HISS": 3.72, "TASK": 3.57, "r²SCAN": 3.03}, {"member": "4.8 Å into the amorphous Al₂O₃ from interface 2, monolayer MoS₂ over amorphous Al₂O₃ (at O186, which was bonded to three Al)", "HSE06": 3.05, "HISS": 3.32, "TASK": 3.32}, {"member": "3.8 Å into the amorphous Al₂O₃ from interface 2, monolayer MoS₂ over amorphous Al₂O₃ (at O171, which was bonded to three Al)", "note": "In r²SCAN charge +2 lies 1.02 eV lower, by its relaxation alone, once the defect has moved to a site nearby, which isn't counted here. A cell of twice the area moves HSE06's energy of charge +2 by +0.48 eV and +1 by +0.33 eV, so the values aren't converged to better than that.", "HSE06": 2.08, "HISS": 2.3, "TASK": 1.93, "r²SCAN": 1.65}, {"member": "2.8 Å into the amorphous Al₂O₃ from interface 2, monolayer MoS₂ over amorphous Al₂O₃ (at O201, which was bonded to three Al)", "note": "In r²SCAN charge +2 lies 1.12 eV lower, by its relaxation alone, once the defect has moved to a site nearby, which isn't counted here. In HSE06 these atoms have left their sites in the clean stack, by up to 2.4 Å: in charge +1 and 0, Al86 and O170. The energies and levels of such a charge include that rearrangement.", "HSE06": 2.43, "HISS": 2.55, "TASK": 1.86, "r²SCAN": 1.9}, {"member": "2.6 Å into the amorphous Al₂O₃ from interface 2, monolayer MoS₂ over amorphous Al₂O₃ (at O110, which was bonded to three Al)", "note": "In r²SCAN charge +2 lies 1.84 eV lower, by its relaxation alone, once the defect has moved to a site nearby, which isn't counted here. A cell of twice the area moves HSE06's energy of charge +2 by -0.24 eV, so the values aren't converged to better than that.", "HSE06": 1.74, "HISS": 1.93, "TASK": 1.71, "r²SCAN": 1.38}], "agreement": {"margin": 0.05, "HISS against HSE06": {"on_each_member's_sign": {"agree": 6, "disagree": 0}, "on_each_pair's_order": {"agree": 15, "disagree": 0}, "mean_difference": 0.23, "mean_absolute_difference_as_percent_of_the_mean_size": 7.9, "mean_absolute_difference_in_changes_between_members_as_percent_of_their_mean_size": 6.3}, "TASK against HSE06": {"on_each_member's_sign": {"agree": 6, "disagree": 0}, "on_each_pair's_order": {"agree": 14, "disagree": 1}, "mean_difference": -0.14, "mean_absolute_difference_as_percent_of_the_mean_size": 9.7, "mean_absolute_difference_in_changes_between_members_as_percent_of_their_mean_size": 32.7}, "r²SCAN against HSE06": {"on_each_member's_sign": {"agree": 5, "disagree": 0}, "on_each_pair's_order": {"agree": 10, "disagree": 0}, "mean_difference": -0.428, "mean_absolute_difference_as_percent_of_the_mean_size": 14.9, "mean_absolute_difference_in_changes_between_members_as_percent_of_their_mean_size": 5.3}}}, {"quantity": "the level +2/0, in eV over the valence edge of monolayer MoS₂", "methods_and_checks": ["Plane-wave PAW DFT, with waves that fade out about a cutoff of 510 eV and end at 561, the one k-point (¼, ¼, ¼) and 0.01 eV of Gaussian smearing. The meta-GGA r²SCAN and the screened hybrid HSE06 each relaxed all the atoms, at a fixed lattice. In this stack r²SCAN has rVV10 and HSE06 has D3(BJ), and the others have no dispersion. In the model that corrects for periodic images, the sheet has its bulk crystal's permittivities over one layer's spacing, and a further 0.6 Å of vacuum, with smoothed edges, parts it from the insulator on each side. That width was fitted to the far atoms' potentials in 58 charged states of such stacks with glasses, and in five with h-BN. Each cell is a periodic stack of 200 to 350 atoms or so, and a charge's images are corrected for in a model of layered dielectrics. Each charge has the lowest form that a search found near that site with the charge kept at the defect. Where a level lies outside the stack's gap, one of its charges is only metastable, and may lie several eV over a form that gives its carrier to the bands. A layer's band edges are calculated apart, in the same functional on a k-mesh, and lined up by the potential at its inner atoms. They are the bulk material's, and lack a thin layer's confinement, though a monolayer's are those of the lone sheet. A crystal's have r²SCAN's shift from spin–orbit coupling, which nothing else has, and a glass's lie in the tails of its bands. Against 10 measured levels of dangling bonds at Si and SiC under SiO₂, HSE06 was 0.58 eV off on average (28% of the gap). That failed our check, as it did no better between like cases than predicting no change. On Si its +1/0 levels were on average 0.31 eV too low (28%), and its 0/−1 levels 0.13 eV too high (12%). On SiC those of a C adatom over a second-layer C, which may not be the measured centre, were 2.01 eV too high (62%). Against 46 measured levels of main-group defects in bulk crystals, placed in the middle of such stacks' channels, HSE06 gave a value for 43, and was 0.13 eV off on average (7% of the gap). That missed our marks, but beat predicting no change between like cases. Against 24 measured levels of transition metals placed likewise, HSE06 was 0.18 eV off on average (13% of the gap). That passed our check. Against 9 measured levels in insulators, which are less surely assigned, HSE06 gave a value for 7, and was 0.54 eV off on average (8% of the insulator's calculated gap), mostly too low. That missed our marks, but beat predicting no change between like cases. Against 36 measured valence offsets at insulators, HSE06 was 0.73 eV off on average (36% of their size), mostly too low. That missed our marks, but beat predicting no change between like cases. HSE06's isotropic hyperfine couplings were a median of 22% from 9 measured ones. That missed our marks, but beat predicting no change between like cases. On amorphous Al₂O₃ on monolayer MoS₂: The disorder of so small a cell leaves a built-in field of about 0.4 V/nm in the film, in HSE06, which shifts its levels with depth. No vacancy was annealed. An ionic glass can close up around an ionised one, so charge +2 may reach lower forms, which would raise its levels. In two bulk cells of amorphous IGZO, anneals gained 0.5 to 0.9 eV, though much of that may have been the glass's own ageing."], "members": [{"member": "6.3 Å into the amorphous Al₂O₃ from interface 2, monolayer MoS₂ over amorphous Al₂O₃ (at O175, which was bonded to three Al)", "note": "In HSE06 these atoms have left their sites in the clean stack, by up to 1.6 Å: in charge +2, +1 and 0, Al71. The energies and levels of such a charge include that rearrangement. In HSE06's charge +2, +1 and 0 the stack has rebonded well beyond the defect, and an atom over 5 Å away has moved by over 1 Å. Its energy and levels include that rearrangement. A cell of twice the area moves HSE06's energy of charge +2 by +0.22 eV, so the values aren't converged to better than that. In HSE06's charge 0 the atoms that have moved or rebonded reach nearly or right across the cell, so that form may need its own periodic images. In HSE06 the far atoms' potential fits the model of charge +1 poorly, so its correction is less sure.", "HSE06": 3.33, "HISS": 3.59, "TASK": 3.19, "r²SCAN": 2.99}, {"member": "5.3 Å into the amorphous Al₂O₃ from interface 2, monolayer MoS₂ over amorphous Al₂O₃ (at O176, which was bonded to three Al)", "note": "In r²SCAN charge +2 lies 0.20 eV lower, by its relaxation alone, once the defect has moved to a site nearby, which isn't counted here. A cell of twice the area moves HSE06's energy of charge +2 by -0.29 eV, so the values aren't converged to better than that. In a cell of twice the area, charge +2 relaxed to other bonds, which is part of its change there.", "HSE06": 2.77, "HISS": 3.06, "TASK": 2.8, "r²SCAN": 2.44}], "agreement": {"margin": 0.05, "HISS against HSE06": {"on_each_member's_sign": {"agree": 2, "disagree": 0}, "on_each_pair's_order": {"agree": 1, "disagree": 0}, "mean_difference": 0.275, "mean_absolute_difference_as_percent_of_the_mean_size": 9.0, "mean_absolute_difference_in_changes_between_members_as_percent_of_their_mean_size": 5.4}, "TASK against HSE06": {"on_each_member's_sign": {"agree": 2, "disagree": 0}, "on_each_pair's_order": {"agree": 1, "disagree": 0}, "mean_difference": -0.055, "mean_absolute_difference_as_percent_of_the_mean_size": 2.8, "mean_absolute_difference_in_changes_between_members_as_percent_of_their_mean_size": 30.4}, "r²SCAN against HSE06": {"on_each_member's_sign": {"agree": 2, "disagree": 0}, "on_each_pair's_order": {"agree": 1, "disagree": 0}, "mean_difference": -0.335, "mean_absolute_difference_as_percent_of_the_mean_size": 11.0, "mean_absolute_difference_in_changes_between_members_as_percent_of_their_mean_size": 1.8}}}, {"quantity": "the level +1/0, in eV over the valence edge of monolayer MoS₂", "methods_and_checks": ["Plane-wave PAW DFT, with waves that fade out about a cutoff of 510 eV and end at 561, the one k-point (¼, ¼, ¼) and 0.01 eV of Gaussian smearing. The meta-GGA r²SCAN and the screened hybrid HSE06 each relaxed all the atoms, at a fixed lattice. In this stack r²SCAN has rVV10 and HSE06 has D3(BJ), and the others have no dispersion. In the model that corrects for periodic images, the sheet has its bulk crystal's permittivities over one layer's spacing, and a further 0.6 Å of vacuum, with smoothed edges, parts it from the insulator on each side. That width was fitted to the far atoms' potentials in 58 charged states of such stacks with glasses, and in five with h-BN. Each cell is a periodic stack of 200 to 350 atoms or so, and a charge's images are corrected for in a model of layered dielectrics. Each charge has the lowest form that a search found near that site with the charge kept at the defect. Where a level lies outside the stack's gap, one of its charges is only metastable, and may lie several eV over a form that gives its carrier to the bands. A layer's band edges are calculated apart, in the same functional on a k-mesh, and lined up by the potential at its inner atoms. They are the bulk material's, and lack a thin layer's confinement, though a monolayer's are those of the lone sheet. A crystal's have r²SCAN's shift from spin–orbit coupling, which nothing else has, and a glass's lie in the tails of its bands. Against 10 measured levels of dangling bonds at Si and SiC under SiO₂, HSE06 was 0.58 eV off on average (28% of the gap). That failed our check, as it did no better between like cases than predicting no change. On Si its +1/0 levels were on average 0.31 eV too low (28%), and its 0/−1 levels 0.13 eV too high (12%). On SiC those of a C adatom over a second-layer C, which may not be the measured centre, were 2.01 eV too high (62%). Against 46 measured levels of main-group defects in bulk crystals, placed in the middle of such stacks' channels, HSE06 gave a value for 43, and was 0.13 eV off on average (7% of the gap). That missed our marks, but beat predicting no change between like cases. Against 24 measured levels of transition metals placed likewise, HSE06 was 0.18 eV off on average (13% of the gap). That passed our check. Against 9 measured levels in insulators, which are less surely assigned, HSE06 gave a value for 7, and was 0.54 eV off on average (8% of the insulator's calculated gap), mostly too low. That missed our marks, but beat predicting no change between like cases. Against 36 measured valence offsets at insulators, HSE06 was 0.73 eV off on average (36% of their size), mostly too low. That missed our marks, but beat predicting no change between like cases. HSE06's isotropic hyperfine couplings were a median of 22% from 9 measured ones. That missed our marks, but beat predicting no change between like cases. On amorphous Al₂O₃ on monolayer MoS₂: The disorder of so small a cell leaves a built-in field of about 0.4 V/nm in the film, in HSE06, which shifts its levels with depth. No vacancy was annealed. An ionic glass can close up around an ionised one, so charge +2 may reach lower forms, which would raise its levels. In two bulk cells of amorphous IGZO, anneals gained 0.5 to 0.9 eV, though much of that may have been the glass's own ageing."], "members": [{"member": "6.3 Å into the amorphous Al₂O₃ from interface 2, monolayer MoS₂ over amorphous Al₂O₃ (at O175, which was bonded to three Al)", "note": "In HSE06 these two charges are never the lowest together. In HSE06 these atoms have left their sites in the clean stack, by up to 1.6 Å: in charge +2, +1 and 0, Al71. The energies and levels of such a charge include that rearrangement. In HSE06's charge +2, +1 and 0 the stack has rebonded well beyond the defect, and an atom over 5 Å away has moved by over 1 Å. Its energy and levels include that rearrangement. A cell of twice the area moves HSE06's energy of charge +2 by +0.22 eV, so the values aren't converged to better than that. In HSE06's charge 0 the atoms that have moved or rebonded reach nearly or right across the cell, so that form may need its own periodic images. In HSE06 the far atoms' potential fits the model of charge +1 poorly, so its correction is less sure.", "HSE06": 1.99, "HISS": 2.22, "TASK": 2.21, "r²SCAN": 1.74}, {"member": "5.3 Å into the amorphous Al₂O₃ from interface 2, monolayer MoS₂ over amorphous Al₂O₃ (at O176, which was bonded to three Al)", "note": "In HSE06 these two charges are never the lowest together. In r²SCAN charge +2 lies 0.20 eV lower, by its relaxation alone, once the defect has moved to a site nearby, which isn't counted here. A cell of twice the area moves HSE06's energy of charge +2 by -0.29 eV, so the values aren't converged to better than that. In a cell of twice the area, charge +2 relaxed to other bonds, which is part of its change there.", "HSE06": 2.12, "HISS": 2.4, "TASK": 2.03, "r²SCAN": 1.85}, {"member": "4.8 Å into the amorphous Al₂O₃ from interface 2, monolayer MoS₂ over amorphous Al₂O₃ (at O186, which was bonded to three Al)", "HSE06": 3.11, "HISS": 3.43, "TASK": 3.06}, {"member": "3.8 Å into the amorphous Al₂O₃ from interface 2, monolayer MoS₂ over amorphous Al₂O₃ (at O171, which was bonded to three Al)", "note": "In r²SCAN charge +2 lies 1.02 eV lower, by its relaxation alone, once the defect has moved to a site nearby, which isn't counted here. A cell of twice the area moves HSE06's energy of charge +2 by +0.48 eV and +1 by +0.33 eV, so the values aren't converged to better than that.", "HSE06": 2.45, "HISS": 2.83, "TASK": 2.4, "r²SCAN": 2.19}, {"member": "2.8 Å into the amorphous Al₂O₃ from interface 2, monolayer MoS₂ over amorphous Al₂O₃ (at O201, which was bonded to three Al)", "note": "In r²SCAN charge +2 lies 1.12 eV lower, by its relaxation alone, once the defect has moved to a site nearby, which isn't counted here. In HSE06 these atoms have left their sites in the clean stack, by up to 2.4 Å: in charge +1 and 0, Al86 and O170. The energies and levels of such a charge include that rearrangement.", "HSE06": 2.48, "r²SCAN": 2.08}, {"member": "2.6 Å into the amorphous Al₂O₃ from interface 2, monolayer MoS₂ over amorphous Al₂O₃ (at O110, which was bonded to three Al)", "note": "In r²SCAN charge +2 lies 1.84 eV lower, by its relaxation alone, once the defect has moved to a site nearby, which isn't counted here. A cell of twice the area moves HSE06's energy of charge +2 by -0.24 eV, so the values aren't converged to better than that.", "HSE06": 2.05, "HISS": 2.31, "TASK": 2.12, "r²SCAN": 1.81}], "agreement": {"margin": 0.05, "HISS against HSE06": {"on_each_member's_sign": {"agree": 5, "disagree": 0}, "on_each_pair's_order": {"agree": 10, "disagree": 0}, "mean_difference": 0.294, "mean_absolute_difference_as_percent_of_the_mean_size": 12.5, "mean_absolute_difference_in_changes_between_members_as_percent_of_their_mean_size": 13.6}, "TASK against HSE06": {"on_each_member's_sign": {"agree": 5, "disagree": 0}, "on_each_pair's_order": {"agree": 7, "disagree": 3}, "mean_difference": 0.02, "mean_absolute_difference_as_percent_of_the_mean_size": 4.1, "mean_absolute_difference_in_changes_between_members_as_percent_of_their_mean_size": 28.0}, "r²SCAN against HSE06": {"on_each_member's_sign": {"agree": 5, "disagree": 0}, "on_each_pair's_order": {"agree": 8, "disagree": 0, "too_close_to_tell": 2}, "mean_difference": -0.284, "mean_absolute_difference_as_percent_of_the_mean_size": 12.8, "mean_absolute_difference_in_changes_between_members_as_percent_of_their_mean_size": 24.6}}}, {"quantity": "the formation energy of charge +2, in eV, with atoms exchanged with their elements and the Fermi level at the valence edge of monolayer MoS₂", "methods_and_checks": ["Plane-wave PAW DFT, with waves that fade out about a cutoff of 510 eV and end at 561, the one k-point (¼, ¼, ¼) and 0.01 eV of Gaussian smearing. The meta-GGA r²SCAN and the screened hybrid HSE06 each relaxed all the atoms, at a fixed lattice. In this stack r²SCAN has rVV10 and HSE06 has D3(BJ), and the others have no dispersion. In the model that corrects for periodic images, the sheet has its bulk crystal's permittivities over one layer's spacing, and a further 0.6 Å of vacuum, with smoothed edges, parts it from the insulator on each side. That width was fitted to the far atoms' potentials in 58 charged states of such stacks with glasses, and in five with h-BN. Each cell is a periodic stack of 200 to 350 atoms or so, and a charge's images are corrected for in a model of layered dielectrics. Each charge has the lowest form that a search found near that site with the charge kept at the defect. Where a level lies outside the stack's gap, one of its charges is only metastable, and may lie several eV over a form that gives its carrier to the bands. A layer's band edges are calculated apart, in the same functional on a k-mesh, and lined up by the potential at its inner atoms. They are the bulk material's, and lack a thin layer's confinement, though a monolayer's are those of the lone sheet. A crystal's have r²SCAN's shift from spin–orbit coupling, which nothing else has, and a glass's lie in the tails of its bands. Against 10 measured levels of dangling bonds at Si and SiC under SiO₂, HSE06 was 0.58 eV off on average (28% of the gap). That failed our check, as it did no better between like cases than predicting no change. On Si its +1/0 levels were on average 0.31 eV too low (28%), and its 0/−1 levels 0.13 eV too high (12%). On SiC those of a C adatom over a second-layer C, which may not be the measured centre, were 2.01 eV too high (62%). Against 46 measured levels of main-group defects in bulk crystals, placed in the middle of such stacks' channels, HSE06 gave a value for 43, and was 0.13 eV off on average (7% of the gap). That missed our marks, but beat predicting no change between like cases. Against 24 measured levels of transition metals placed likewise, HSE06 was 0.18 eV off on average (13% of the gap). That passed our check. Against 9 measured levels in insulators, which are less surely assigned, HSE06 gave a value for 7, and was 0.54 eV off on average (8% of the insulator's calculated gap), mostly too low. That missed our marks, but beat predicting no change between like cases. Against 36 measured valence offsets at insulators, HSE06 was 0.73 eV off on average (36% of their size), mostly too low. That missed our marks, but beat predicting no change between like cases. HSE06's isotropic hyperfine couplings were a median of 22% from 9 measured ones. That missed our marks, but beat predicting no change between like cases. On amorphous Al₂O₃ on monolayer MoS₂: The disorder of so small a cell leaves a built-in field of about 0.4 V/nm in the film, in HSE06, which shifts its levels with depth. No vacancy was annealed. An ionic glass can close up around an ionised one, so charge +2 may reach lower forms, which would raise its levels. In two bulk cells of amorphous IGZO, anneals gained 0.5 to 0.9 eV, though much of that may have been the glass's own ageing."], "members": [{"member": "6.3 Å into the amorphous Al₂O₃ from interface 2, monolayer MoS₂ over amorphous Al₂O₃ (at O175, which was bonded to three Al)", "note": "In HSE06 these atoms have left their sites in the clean stack, by up to 1.6 Å: in charge +2, +1 and 0, Al71. The energies and levels of such a charge include that rearrangement. In HSE06's charge +2, +1 and 0 the stack has rebonded well beyond the defect, and an atom over 5 Å away has moved by over 1 Å. Its energy and levels include that rearrangement. A cell of twice the area moves HSE06's energy of charge +2 by +0.22 eV, so the values aren't converged to better than that. In HSE06's charge 0 the atoms that have moved or rebonded reach nearly or right across the cell, so that form may need its own periodic images. In HSE06 the far atoms' potential fits the model of charge +1 poorly, so its correction is less sure.", "HSE06": -1.09, "HISS": -1.52, "r²SCAN": -0.13}, {"member": "5.3 Å into the amorphous Al₂O₃ from interface 2, monolayer MoS₂ over amorphous Al₂O₃ (at O176, which was bonded to three Al)", "note": "In r²SCAN charge +2 lies 0.20 eV lower, by its relaxation alone, once the defect has moved to a site nearby, which isn't counted here. A cell of twice the area moves HSE06's energy of charge +2 by -0.29 eV, so the values aren't converged to better than that. In a cell of twice the area, charge +2 relaxed to other bonds, which is part of its change there.", "HSE06": 1.11, "HISS": 0.85, "r²SCAN": 1.98}, {"member": "4.8 Å into the amorphous Al₂O₃ from interface 2, monolayer MoS₂ over amorphous Al₂O₃ (at O186, which was bonded to three Al)", "HSE06": 0.74, "HISS": 0.47, "r²SCAN": 1.6}, {"member": "3.8 Å into the amorphous Al₂O₃ from interface 2, monolayer MoS₂ over amorphous Al₂O₃ (at O171, which was bonded to three Al)", "note": "In r²SCAN charge +2 lies 1.02 eV lower, by its relaxation alone, once the defect has moved to a site nearby, which isn't counted here. A cell of twice the area moves HSE06's energy of charge +2 by +0.48 eV and +1 by +0.33 eV, so the values aren't converged to better than that.", "HSE06": 2.11, "HISS": 1.81, "r²SCAN": 2.97}, {"member": "2.8 Å into the amorphous Al₂O₃ from interface 2, monolayer MoS₂ over amorphous Al₂O₃ (at O201, which was bonded to three Al)", "note": "In r²SCAN charge +2 lies 1.12 eV lower, by its relaxation alone, once the defect has moved to a site nearby, which isn't counted here. In HSE06 these atoms have left their sites in the clean stack, by up to 2.4 Å: in charge +1 and 0, Al86 and O170. The energies and levels of such a charge include that rearrangement.", "HSE06": 1.52, "HISS": 1.3, "r²SCAN": 2.44}, {"member": "2.6 Å into the amorphous Al₂O₃ from interface 2, monolayer MoS₂ over amorphous Al₂O₃ (at O110, which was bonded to three Al)", "note": "In r²SCAN charge +2 lies 1.84 eV lower, by its relaxation alone, once the defect has moved to a site nearby, which isn't counted here. A cell of twice the area moves HSE06's energy of charge +2 by -0.24 eV, so the values aren't converged to better than that.", "HSE06": 2.37, "HISS": 2.24, "r²SCAN": 3.16}], "agreement": {"margin": 0.05, "all methods": {"on_each_member's_sign": {"agree": 6, "disagree": 0}, "on_each_pair's_order": {"agree": 15, "disagree": 0}}, "HISS against HSE06": {"on_each_member's_sign": {"agree": 6, "disagree": 0}, "on_each_pair's_order": {"agree": 15, "disagree": 0}, "mean_difference": -0.268, "mean_absolute_difference_as_percent_of_the_mean_size": 18.0, "mean_absolute_difference_in_changes_between_members_as_percent_of_their_mean_size": 8.0}, "r²SCAN against HSE06": {"on_each_member's_sign": {"agree": 6, "disagree": 0}, "on_each_pair's_order": {"agree": 15, "disagree": 0}, "mean_difference": 0.877, "mean_absolute_difference_as_percent_of_the_mean_size": 58.8, "mean_absolute_difference_in_changes_between_members_as_percent_of_their_mean_size": 4.8}}}, {"quantity": "the formation energy of charge +1, in eV, with atoms exchanged with their elements and the Fermi level at the valence edge of monolayer MoS₂", "methods_and_checks": ["Plane-wave PAW DFT, with waves that fade out about a cutoff of 510 eV and end at 561, the one k-point (¼, ¼, ¼) and 0.01 eV of Gaussian smearing. The meta-GGA r²SCAN and the screened hybrid HSE06 each relaxed all the atoms, at a fixed lattice. In this stack r²SCAN has rVV10 and HSE06 has D3(BJ), and the others have no dispersion. In the model that corrects for periodic images, the sheet has its bulk crystal's permittivities over one layer's spacing, and a further 0.6 Å of vacuum, with smoothed edges, parts it from the insulator on each side. That width was fitted to the far atoms' potentials in 58 charged states of such stacks with glasses, and in five with h-BN. Each cell is a periodic stack of 200 to 350 atoms or so, and a charge's images are corrected for in a model of layered dielectrics. Each charge has the lowest form that a search found near that site with the charge kept at the defect. Where a level lies outside the stack's gap, one of its charges is only metastable, and may lie several eV over a form that gives its carrier to the bands. A layer's band edges are calculated apart, in the same functional on a k-mesh, and lined up by the potential at its inner atoms. They are the bulk material's, and lack a thin layer's confinement, though a monolayer's are those of the lone sheet. A crystal's have r²SCAN's shift from spin–orbit coupling, which nothing else has, and a glass's lie in the tails of its bands. Against 10 measured levels of dangling bonds at Si and SiC under SiO₂, HSE06 was 0.58 eV off on average (28% of the gap). That failed our check, as it did no better between like cases than predicting no change. On Si its +1/0 levels were on average 0.31 eV too low (28%), and its 0/−1 levels 0.13 eV too high (12%). On SiC those of a C adatom over a second-layer C, which may not be the measured centre, were 2.01 eV too high (62%). Against 46 measured levels of main-group defects in bulk crystals, placed in the middle of such stacks' channels, HSE06 gave a value for 43, and was 0.13 eV off on average (7% of the gap). That missed our marks, but beat predicting no change between like cases. Against 24 measured levels of transition metals placed likewise, HSE06 was 0.18 eV off on average (13% of the gap). That passed our check. Against 9 measured levels in insulators, which are less surely assigned, HSE06 gave a value for 7, and was 0.54 eV off on average (8% of the insulator's calculated gap), mostly too low. That missed our marks, but beat predicting no change between like cases. Against 36 measured valence offsets at insulators, HSE06 was 0.73 eV off on average (36% of their size), mostly too low. That missed our marks, but beat predicting no change between like cases. HSE06's isotropic hyperfine couplings were a median of 22% from 9 measured ones. That missed our marks, but beat predicting no change between like cases. On amorphous Al₂O₃ on monolayer MoS₂: The disorder of so small a cell leaves a built-in field of about 0.4 V/nm in the film, in HSE06, which shifts its levels with depth. No vacancy was annealed. An ionic glass can close up around an ionised one, so charge +2 may reach lower forms, which would raise its levels. In two bulk cells of amorphous IGZO, anneals gained 0.5 to 0.9 eV, though much of that may have been the glass's own ageing."], "members": [{"member": "6.3 Å into the amorphous Al₂O₃ from interface 2, monolayer MoS₂ over amorphous Al₂O₃ (at O175, which was bonded to three Al)", "note": "In HSE06 these atoms have left their sites in the clean stack, by up to 1.6 Å: in charge +2, +1 and 0, Al71. The energies and levels of such a charge include that rearrangement. In HSE06's charge +2, +1 and 0 the stack has rebonded well beyond the defect, and an atom over 5 Å away has moved by over 1 Å. Its energy and levels include that rearrangement. A cell of twice the area moves HSE06's energy of charge +2 by +0.22 eV, so the values aren't converged to better than that. In HSE06's charge 0 the atoms that have moved or rebonded reach nearly or right across the cell, so that form may need its own periodic images. In HSE06 the far atoms' potential fits the model of charge +1 poorly, so its correction is less sure.", "HSE06": 3.58, "HISS": 3.44, "r²SCAN": 4.11}, {"member": "5.3 Å into the amorphous Al₂O₃ from interface 2, monolayer MoS₂ over amorphous Al₂O₃ (at O176, which was bonded to three Al)", "note": "In r²SCAN charge +2 lies 0.20 eV lower, by its relaxation alone, once the defect has moved to a site nearby, which isn't counted here. A cell of twice the area moves HSE06's energy of charge +2 by -0.29 eV, so the values aren't converged to better than that. In a cell of twice the area, charge +2 relaxed to other bonds, which is part of its change there.", "HSE06": 4.52, "HISS": 4.57, "r²SCAN": 5.01}, {"member": "4.8 Å into the amorphous Al₂O₃ from interface 2, monolayer MoS₂ over amorphous Al₂O₃ (at O186, which was bonded to three Al)", "HSE06": 3.8, "HISS": 3.79}, {"member": "3.8 Å into the amorphous Al₂O₃ from interface 2, monolayer MoS₂ over amorphous Al₂O₃ (at O171, which was bonded to three Al)", "note": "In r²SCAN charge +2 lies 1.02 eV lower, by its relaxation alone, once the defect has moved to a site nearby, which isn't counted here. A cell of twice the area moves HSE06's energy of charge +2 by +0.48 eV and +1 by +0.33 eV, so the values aren't converged to better than that.", "HSE06": 4.19, "HISS": 4.11, "r²SCAN": 4.62}, {"member": "2.8 Å into the amorphous Al₂O₃ from interface 2, monolayer MoS₂ over amorphous Al₂O₃ (at O201, which was bonded to three Al)", "note": "In r²SCAN charge +2 lies 1.12 eV lower, by its relaxation alone, once the defect has moved to a site nearby, which isn't counted here. In HSE06 these atoms have left their sites in the clean stack, by up to 2.4 Å: in charge +1 and 0, Al86 and O170. The energies and levels of such a charge include that rearrangement.", "HSE06": 3.95, "HISS": 3.85, "r²SCAN": 4.34}, {"member": "2.6 Å into the amorphous Al₂O₃ from interface 2, monolayer MoS₂ over amorphous Al₂O₃ (at O110, which was bonded to three Al)", "note": "In r²SCAN charge +2 lies 1.84 eV lower, by its relaxation alone, once the defect has moved to a site nearby, which isn't counted here. A cell of twice the area moves HSE06's energy of charge +2 by -0.24 eV, so the values aren't converged to better than that.", "HSE06": 4.12, "HISS": 4.16, "r²SCAN": 4.54}], "agreement": {"margin": 0.05, "all methods": {"on_each_member's_sign": {"agree": 6, "disagree": 0}, "on_each_pair's_order": {"agree": 14, "disagree": 0, "too_close_to_tell": 1}}, "HISS against HSE06": {"on_each_member's_sign": {"agree": 6, "disagree": 0}, "on_each_pair's_order": {"agree": 14, "disagree": 0, "too_close_to_tell": 1}, "mean_difference": -0.04, "mean_absolute_difference_as_percent_of_the_mean_size": 1.7, "mean_absolute_difference_in_changes_between_members_as_percent_of_their_mean_size": 23.8}, "r²SCAN against HSE06": {"on_each_member's_sign": {"agree": 5, "disagree": 0}, "on_each_pair's_order": {"agree": 10, "disagree": 0}, "mean_difference": 0.452, "mean_absolute_difference_as_percent_of_the_mean_size": 11.1, "mean_absolute_difference_in_changes_between_members_as_percent_of_their_mean_size": 16.5}}}, {"quantity": "the formation energy of charge 0, in eV, with atoms exchanged with their elements", "methods_and_checks": ["Plane-wave PAW DFT, with waves that fade out about a cutoff of 510 eV and end at 561, the one k-point (¼, ¼, ¼) and 0.01 eV of Gaussian smearing. The meta-GGA r²SCAN and the screened hybrid HSE06 each relaxed all the atoms, at a fixed lattice. In this stack r²SCAN has rVV10 and HSE06 has D3(BJ), and the others have no dispersion. In the model that corrects for periodic images, the sheet has its bulk crystal's permittivities over one layer's spacing, and a further 0.6 Å of vacuum, with smoothed edges, parts it from the insulator on each side. That width was fitted to the far atoms' potentials in 58 charged states of such stacks with glasses, and in five with h-BN. Each cell is a periodic stack of 200 to 350 atoms or so, and a charge's images are corrected for in a model of layered dielectrics. Each charge has the lowest form that a search found near that site with the charge kept at the defect. Where a level lies outside the stack's gap, one of its charges is only metastable, and may lie several eV over a form that gives its carrier to the bands. A layer's band edges are calculated apart, in the same functional on a k-mesh, and lined up by the potential at its inner atoms. They are the bulk material's, and lack a thin layer's confinement, though a monolayer's are those of the lone sheet. A crystal's have r²SCAN's shift from spin–orbit coupling, which nothing else has, and a glass's lie in the tails of its bands. Against 10 measured levels of dangling bonds at Si and SiC under SiO₂, HSE06 was 0.58 eV off on average (28% of the gap). That failed our check, as it did no better between like cases than predicting no change. On Si its +1/0 levels were on average 0.31 eV too low (28%), and its 0/−1 levels 0.13 eV too high (12%). On SiC those of a C adatom over a second-layer C, which may not be the measured centre, were 2.01 eV too high (62%). Against 46 measured levels of main-group defects in bulk crystals, placed in the middle of such stacks' channels, HSE06 gave a value for 43, and was 0.13 eV off on average (7% of the gap). That missed our marks, but beat predicting no change between like cases. Against 24 measured levels of transition metals placed likewise, HSE06 was 0.18 eV off on average (13% of the gap). That passed our check. Against 9 measured levels in insulators, which are less surely assigned, HSE06 gave a value for 7, and was 0.54 eV off on average (8% of the insulator's calculated gap), mostly too low. That missed our marks, but beat predicting no change between like cases. Against 36 measured valence offsets at insulators, HSE06 was 0.73 eV off on average (36% of their size), mostly too low. That missed our marks, but beat predicting no change between like cases. HSE06's isotropic hyperfine couplings were a median of 22% from 9 measured ones. That missed our marks, but beat predicting no change between like cases. On amorphous Al₂O₃ on monolayer MoS₂: The disorder of so small a cell leaves a built-in field of about 0.4 V/nm in the film, in HSE06, which shifts its levels with depth. No vacancy was annealed. An ionic glass can close up around an ionised one, so charge +2 may reach lower forms, which would raise its levels. In two bulk cells of amorphous IGZO, anneals gained 0.5 to 0.9 eV, though much of that may have been the glass's own ageing."], "members": [{"member": "6.3 Å into the amorphous Al₂O₃ from interface 2, monolayer MoS₂ over amorphous Al₂O₃ (at O175, which was bonded to three Al)", "note": "In HSE06 these atoms have left their sites in the clean stack, by up to 1.6 Å: in charge +2, +1 and 0, Al71. The energies and levels of such a charge include that rearrangement. In HSE06's charge +2, +1 and 0 the stack has rebonded well beyond the defect, and an atom over 5 Å away has moved by over 1 Å. Its energy and levels include that rearrangement. A cell of twice the area moves HSE06's energy of charge +2 by +0.22 eV, so the values aren't converged to better than that. In HSE06's charge 0 the atoms that have moved or rebonded reach nearly or right across the cell, so that form may need its own periodic images. In HSE06 the far atoms' potential fits the model of charge +1 poorly, so its correction is less sure.", "HSE06": 5.57, "HISS": 5.66, "r²SCAN": 5.85}, {"member": "5.3 Å into the amorphous Al₂O₃ from interface 2, monolayer MoS₂ over amorphous Al₂O₃ (at O176, which was bonded to three Al)", "note": "In r²SCAN charge +2 lies 0.20 eV lower, by its relaxation alone, once the defect has moved to a site nearby, which isn't counted here. A cell of twice the area moves HSE06's energy of charge +2 by -0.29 eV, so the values aren't converged to better than that. In a cell of twice the area, charge +2 relaxed to other bonds, which is part of its change there.", "HSE06": 6.65, "HISS": 6.97, "r²SCAN": 6.86}, {"member": "4.8 Å into the amorphous Al₂O₃ from interface 2, monolayer MoS₂ over amorphous Al₂O₃ (at O186, which was bonded to three Al)", "HSE06": 6.91, "HISS": 7.22}, {"member": "3.8 Å into the amorphous Al₂O₃ from interface 2, monolayer MoS₂ over amorphous Al₂O₃ (at O171, which was bonded to three Al)", "note": "In r²SCAN charge +2 lies 1.02 eV lower, by its relaxation alone, once the defect has moved to a site nearby, which isn't counted here. A cell of twice the area moves HSE06's energy of charge +2 by +0.48 eV and +1 by +0.33 eV, so the values aren't converged to better than that.", "HSE06": 6.64, "HISS": 6.94, "r²SCAN": 6.81}, {"member": "2.8 Å into the amorphous Al₂O₃ from interface 2, monolayer MoS₂ over amorphous Al₂O₃ (at O201, which was bonded to three Al)", "note": "In r²SCAN charge +2 lies 1.12 eV lower, by its relaxation alone, once the defect has moved to a site nearby, which isn't counted here. In HSE06 these atoms have left their sites in the clean stack, by up to 2.4 Å: in charge +1 and 0, Al86 and O170. The energies and levels of such a charge include that rearrangement.", "HSE06": 6.43, "r²SCAN": 6.42}, {"member": "2.6 Å into the amorphous Al₂O₃ from interface 2, monolayer MoS₂ over amorphous Al₂O₃ (at O110, which was bonded to three Al)", "note": "In r²SCAN charge +2 lies 1.84 eV lower, by its relaxation alone, once the defect has moved to a site nearby, which isn't counted here. A cell of twice the area moves HSE06's energy of charge +2 by -0.24 eV, so the values aren't converged to better than that.", "HSE06": 6.17, "HISS": 6.48, "r²SCAN": 6.36}], "agreement": {"margin": 0.05, "all methods": {"on_each_member's_sign": {"agree": 6, "disagree": 0}, "on_each_pair's_order": {"agree": 13, "disagree": 0, "too_close_to_tell": 1}}, "HISS against HSE06": {"on_each_member's_sign": {"agree": 5, "disagree": 0}, "on_each_pair's_order": {"agree": 9, "disagree": 0, "too_close_to_tell": 1}, "mean_difference": 0.266, "mean_absolute_difference_as_percent_of_the_mean_size": 4.2, "mean_absolute_difference_in_changes_between_members_as_percent_of_their_mean_size": 14.9}, "r²SCAN against HSE06": {"on_each_member's_sign": {"agree": 5, "disagree": 0}, "on_each_pair's_order": {"agree": 9, "disagree": 0, "too_close_to_tell": 1}, "mean_difference": 0.168, "mean_absolute_difference_as_percent_of_the_mean_size": 2.7, "mean_absolute_difference_in_changes_between_members_as_percent_of_their_mean_size": 23.6}}}]}